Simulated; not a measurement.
{"formula": "CoSbAsO6", "space_group": "P-31c", "property": "relaxed structure and formation energy", "method": {"name": "r²SCAN+U (U = 2.3 eV on Co)", "program": "dft", "known_error": "On oxides and halides with a U in our tests, it missed measured formation enthalpies by 0.03 eV per atom and volumes by 1% on average. Its competing phases and elements may have used any of our builds. Put on one zero, their energies agreed within 0.13 meV per atom in nine of ten, but about one magnetic run in fifty ended in another state."}, "notes": ["A learned potential took the relaxation's first steps, and DFT finished it. No distortion of lower symmetry was looked for, except any that an order of spins or orbitals brings, so the crystal may be unstable against one.", "The values with spin–orbit coupling rest on a further run, with no atom moved and the spins started along c. All the others leave it out.", "The hull is built from a list of measured and predicted phases of these elements, in the same method. Most of those were relaxed by a learned potential and then loosely by DFT, which in a few left the potential's cell as it was.", "The energies of the metals with a U, and of O₂, F₂ and Cl₂, each have a shift that is fitted to measured formation enthalpies.", "Our list of phases has no other structure of this formula, so none was compared.", "In our tests on oxides, the gap in r²SCAN with a U missed measured ones by 0.5 eV on average, and was about as often too wide as too narrow.", "r²SCAN+U can choose the wrong magnetic order, or give one to a crystal that really has none."], "caution": "Some of these results are doubtful; see the notes after them.", "structure": {"cell": {"a": 5, "c": 8.946}, "sites": [["Co", "2b", 0, 0, 0], ["Sb", "2c", "1/3", "2/3", 0.25], ["As", "2d", "2/3", "1/3", 0.25], ["O", "12i", 0.0215, 0.3685, 0.6346]], "relaxed_in": "r²SCAN+U (U = 2.3 eV on Co)", "before_relaxation": {"source": "a calculated one from the Alexandria database", "space_group": "P-31c", "cell": {"a": 5.06, "c": 9.079}, "sites": [["Co", "2b", 0, 0, 0], ["Sb", "2c", "1/3", "2/3", 0.25], ["As", "2d", "2/3", "1/3", 0.25], ["O", "12i", 0.0205, 0.3671, 0.634]]}}, "values": {"formation_energy_eV_per_atom": -1.483, "energy_above_hull_meV_per_atom": 55, "band_gap_eV": 2.68, "gap_is_direct": false, "least_direct_gap_eV": 2.83, "density_g_per_cm3": 6.03, "volume_Å3_per_atom": 10.76, "magnetic_order": "antiferromagnetic", "kind_of_order_is_decided_in_this_method": true, "net_moment_μB_per_formula_unit": 0.0, "formation_energy_with_spin_orbit_eV_per_atom": -1.478, "band_gap_with_spin_orbit_eV": 2.68, "dimensions_of_bonding": 3, "is_polar": false, "nearest_neighbours_Å": {"As–O": 1.84, "Sb–O": 1.98, "Co–O": 2.16}, "neighbours": {"Co": "6 O at 2.16 Å [CoO₆ octahedron]", "Sb": "6 O at 1.98 Å [SbO₆ octahedron, angles 78 to 95°]", "As": "6 O at 1.84 Å [AsO₆ octahedron]", "O": "1 As at 1.84 Å, 1 Sb at 1.98 Å and 1 Co at 2.16 Å"}, "shortest_distances_of_other_pairs_Å": {"Co–Sb": 3.65}, "lowest_mixture_of_other_formulas": [{"formula": "CoAs2O6", "space_group": "P-31m", "share_of_atoms": 0.5, "formation_energy_eV_per_atom": -1.44, "structure_is_from": "the Materials Project"}, {"formula": "CoSb2O6", "space_group": "P4_2/mnm", "share_of_atoms": 0.5, "formation_energy_eV_per_atom": -1.635, "structure_is_from": "the Materials Project"}], "energy_above_that_mixture_meV_per_atom": 55}, "notes_on_the_results": {"notes": ["Through its 6 O, Co shares corners with 6 Sb and 6 As. Through its 6 O, Sb shares edges with 3 As, and corners with 6 Co. Through its 6 O, As shares edges with 3 Sb, and corners with 6 Co.", "The formation energy is relative to Co's fitted energy, rhombohedral Sb, black As (not its usual form) and O₂'s fitted energy.", "Occupations of the d shells' natural orbitals, out of 1 for each spin, with U = 2.3 eV on Co: Co, majority 1.00 × 3, 0.99 × 2 and minority 0.99 × 2, 0.09 × 2, 0.03.", "The electrons with a U may settle in several states, and this is the lowest that a search found in this cell.", "The band gap is indirect, from M to Γ. The least direct gap lies at Γ."]}, "run_times": {"relaxation_and_ground_state": ["The learned potential PET-OMat, first guess at the structure, which DFT may not use (18 atoms): 9 s on 4 vCPUs (AMD EPYC).", "r²SCAN+U single point, 11 runs (18 atoms): from 9 s (75 k-points, light settings) to 18 s (100 k-points, spin-polarised, light settings) on 4 vCPUs (AMD EPYC), summing to 2.5 min.", "r²SCAN+U single point, 7 runs (spin-polarised): from 13 s (36 atoms, 50 k-points, light settings) to 31 s (72 atoms, 24 k-points, light settings) on 16 vCPUs (AMD EPYC), summing to 2.1 min.", "r²SCAN+U search for the lowest filling of the orbitals, 2 runs (18 atoms, 18 k-points, spin-polarised, light settings): 11 to 59 s each on 4 vCPUs (AMD EPYC).", "r²SCAN+U relaxation (18 atoms, 75 k-points, spin-polarised, 6 steps): 11 s on 16 vCPUs (AMD EPYC).", "r²SCAN+U single point with band energies, 2 runs (18 atoms, 320 k-points, spin-polarised): 16 s (bands at 10 k-points) and 21 s (bands at 70 k-points) on 16 vCPUs (AMD EPYC).", "r²SCAN+U single point with band energies (18 atoms, 48 k-points, bands at 9 k-points, spin-polarised): 17 s on 4 vCPUs (AMD EPYC).", "r²SCAN+U+SOC single point with band energies (18 atoms, 48 k-points, bands at 9 k-points): 16 s on 16 vCPUs (AMD EPYC).", "Together these used 67 vCPU-minutes."]}}